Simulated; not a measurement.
{"series": "Ru(cymene)(tmm)* → Ru(cyclo[C(CH(CH3)2)CHCHC(CH2)CHCH])(tmm)* + H* (tmm is trimethylenemethane, C4H6) (cymene is p-cymene, C10H14) on Ru(0001)", "what_changes": "the layer that covers the face", "about": "These values are gathered from the members' own records, and the series may have further members that aren't given here. A pair of members is compared in the methods that have both. The methods disagree on it if two put it in opposite orders, each by more than any stated margin, and it's otherwise too close to tell if one is within that margin. Signs are counted likewise. A percentage is null where the mean size is within the margin. Agreement between methods doesn't show that they're right.", "quantities": [{"quantity": "the top above the free molecule, in eV", "methods_and_checks": ["Plane-wave PAW DFT. rev-vdW-DF2 made the structures and vibrations, from starts that learned potentials proposed, and r²SCAN+rVV10, optB88-vdW and RPBE are single points on those structures. optB88-vdW is close kin to rev-vdW-DF2, so their agreement shows little. RPBE has no dispersion, so it binds large fragments too weakly, to the slab and to each other. A star marks what is adsorbed. Energies are electronic, with no zero-point energy unless they say so. PET-MAD ran with D3 dispersion. A covered cell keeps its whole layer, and no barrier to getting through that is counted. Against 15 barriers of small molecules on Ru, Rh, Ir and NiAl, derived from measurements (three are those of functionals that match molecular beams, one of them RPBE), the mean absolute error was 0.41 eV (46% of the mean size) in rev-vdW-DF2, 0.50 (55%) in r²SCAN+rVV10, 0.35 (39%) in optB88-vdW and 0.16 (18%) in RPBE. On average rev-vdW-DF2 put the 7 from the gas 0.56 eV (77%) too low, the 5 splittings on the surface 0.29 eV (31%) too low and the 3 recombinations 0.28 eV (22%) too high. In rev-vdW-DF2, 29 differences between them of over 0.2 eV (0.87 on average) were 58% off, and 86% had the right sign. So rev-vdW-DF2 missed our pass mark (0.2 eV and 25%, with differences under 50% off and 85% right in sign). RPBE met it. Trends between faces are barely tested. No measured case had a halogen, a precursor or a large ligand, or was on Mo or a silicide. That check is of clean faces. Among spectators only two values were checked, water's binding among O on Ru and CO's barrier to burning among O on Rh (with 0.44 of a layer, against the measured 0.5), and the mean absolute error was 0.18 eV (20% of the mean size) in rev-vdW-DF2, 0.33 (37%) in r²SCAN+rVV10, 0.18 (21%) in optB88-vdW and 0.27 (30%) in RPBE. These are too few for a pass."], "members": [{"member": "none", "rev-vdW-DF2": -1.46, "r²SCAN+rVV10": -1.94, "optB88-vdW": -1.32, "RPBE": 1.42}, {"member": "tmm*, 3 in the cell, or 1.9 a nm² (tmm is trimethylenemethane, C4H6)", "note": "Its own record lists doubts.", "rev-vdW-DF2": -0.29, "r²SCAN+rVV10": -0.75, "optB88-vdW": -0.17, "RPBE": 3.44}, {"member": "NH*, 6 in the cell, or 3.8 a nm²", "note": "Its own record lists doubts.", "rev-vdW-DF2": -0.71, "r²SCAN+rVV10": -1.14, "optB88-vdW": -0.62, "RPBE": 2.23}, {"member": "H*, 8 in the cell, or 5.0 a nm²", "note": "Its own record lists doubts.", "rev-vdW-DF2": -1.37, "r²SCAN+rVV10": -1.83, "optB88-vdW": -1.25, "RPBE": 1.53}, {"member": "O*, 8 in the cell, or 5.0 a nm²", "note": "Its own record lists doubts.", "rev-vdW-DF2": -1.02, "r²SCAN+rVV10": -1.41, "optB88-vdW": -0.92, "RPBE": 1.96}, {"member": "CO*, 12 in the cell, or 7.5 a nm²", "note": "Its own record lists doubts.", "rev-vdW-DF2": -1.33, "r²SCAN+rVV10": -1.73, "optB88-vdW": -1.02, "RPBE": 3.57}, {"member": "NH*, 12 in the cell, or 7.5 a nm²", "note": "Its own record lists doubts. ", "rev-vdW-DF2": -0.22, "r²SCAN+rVV10": -0.76, "optB88-vdW": -0.16, "RPBE": 2.98}, {"member": "O*, 12 in the cell, or 7.5 a nm²", "note": "Its own record lists doubts.", "rev-vdW-DF2": -0.87, "r²SCAN+rVV10": -1.27, "optB88-vdW": -0.81, "RPBE": 2.11}, {"member": "H*, 16 in the cell, or 10.1 a nm²", "note": "Its own record lists doubts.", "rev-vdW-DF2": -1.05, "r²SCAN+rVV10": -1.48, "optB88-vdW": -0.98, "RPBE": 1.76}], "agreement": {"margin": 0.05, "all methods but RPBE": {"on_each_member's_sign": {"agree": 9, "disagree": 0}, "on_each_pair's_order": {"agree": 32, "disagree": 0, "too_close_to_tell": 4}}, "all methods": {"on_each_member's_sign": {"agree": 0, "disagree": 9}, "on_each_pair's_order": {"agree": 27, "disagree": 7, "too_close_to_tell": 2}}, "r²SCAN+rVV10 against rev-vdW-DF2": {"on_each_member's_sign": {"agree": 9, "disagree": 0}, "on_each_pair's_order": {"agree": 33, "disagree": 0, "too_close_to_tell": 3}, "mean_difference": -0.443, "mean_absolute_difference_as_percent_of_the_mean_size": 48.0, "mean_absolute_difference_in_changes_between_members_as_percent_of_their_mean_size": 10.3}, "optB88-vdW against rev-vdW-DF2": {"on_each_member's_sign": {"agree": 9, "disagree": 0}, "on_each_pair's_order": {"agree": 32, "disagree": 0, "too_close_to_tell": 4}, "mean_difference": 0.119, "mean_absolute_difference_as_percent_of_the_mean_size": 12.9, "mean_absolute_difference_in_changes_between_members_as_percent_of_their_mean_size": 14.2}, "RPBE against rev-vdW-DF2": {"on_each_member's_sign": {"agree": 0, "disagree": 9}, "on_each_pair's_order": {"agree": 27, "disagree": 7, "too_close_to_tell": 2}, "mean_difference": 3.26, "mean_absolute_difference_as_percent_of_the_mean_size": 352.4, "mean_absolute_difference_in_changes_between_members_as_percent_of_their_mean_size": 120.1}}}]}